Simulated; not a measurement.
{"film": "amorphous In–Ga oxide (In:Ga = 1:2)", "defect": "one F in place of an O", "series": "F atoms in place of O in amorphous In–Ga oxide (In:Ga = 1:2), from site to site", "method": "Plane-wave PAW DFT in our DFT code, at the one k-point (¼, ¼, ¼) and at the film's own fixed lattice. r²SCAN found the structures, with the middle of a smooth cutoff at 330 eV in the searches and then at 540 eV. HSE06, DD-PBE0 and HISS are single points at those structures, at 510 eV. DD-PBE0 has 1/ε∞ = 0.284 of exact exchange, by the film's calculated ε∞, and HISS is a double range-separated hybrid. An even number of electrons was relaxed without spin, and then tested for a lower magnetic state in r²SCAN, but not in the hybrids. \"HSE06, relaxed\" is no single point, but has each structure converged again in HSE06. At each charge DFT relaxed starting structures about the site. Where a first round of those gave a form of the wanted sort, with an even number of electrons, a learned potential proposed more. The lowest form of that sort was taken, which needn't be the lowest in the cell. Where hops were searched, it then settled, step by step, into any lower minimum that it reaches with its charge kept, either over less than 0.2 eV or, if that minimum is no hop away, by a way no higher than its lowest hop. The film wasn't annealed about it. At +1 it's the ion F⁻ at the chosen O's site, or within 2.5 Å of it. At −1, r²SCAN searched for a form that traps two further electrons on metals, of which one lies within 4.2 Å of that site or of the ion. Where there is none, or the level (+1/−1) lies over the conduction edge, it's a shallow donor as far as this search shows, and any such trap is at most metastable. Its starts had the ion at or beside its site, so that form and level are for an ion that has had no time to diffuse away. Parting into a neutral vacancy and a distant ion is often lower, and is estimated apart, where both were calculated. That adds the vacancy's formation energy to that of the added ion that is its cell's lowest in r²SCAN, with no interaction or barrier. Charge 0 wasn't searched, since all three traps of one electron that we tested gave it to the band in a larger cell. A formation energy has the Fermi level at the same method's conduction edge, counts F from ½F₂ and O from ½O₂ at rest, and has Kumagai and Oba's correction for a charge's images. A level (q/q′) is the Fermi level at which those charges' lowest forms tie. Unless they say otherwise, levels are counted from the same method's conduction edge in the perfect cell, with its atoms at rest, so a positive one is in the band. The valence edge is that cell's highest filled level, and a level under it means that the holes would rather be in the band. Two charges' forms may lie at different places, and what is calculated from both then includes the energy of that move. The edges are from a 2×2×2 mesh through Γ. Electrons that spread over more than a quarter of the atoms are the band's, and give no value. Atoms' charges and spins, lengths and harmonic wavenumbers are r²SCAN's, the last with all but the defect's own atoms held. A free energy adds the ideal gases, those atoms' modes and an O₂'s spin states, less the chosen O's three modes for each O of the film that those atoms include or replace, and no other change in the film's vibrations or edges. To see whether the glass itself had relaxed, each of r²SCAN's forms was undone and relaxed, which can miss a gain. A form one hop away wasn't, and may include one. It's the end of a hop that was recorded, and others may end lower. In, Ga and Zn count as bonded to O, F or N within 2.65, 2.35 and 2.5 Å, and to Cl within 0.35 more. Two anions are bonded within 2.1 Å, or 2.3 with Cl. A metal's count of O leaves out an added O₂. Its bond to O is broken or made if it passes that length by 0.15 Å on both sides. Coordinates are in Å from the middle of the defect's anions, or from the O that has most of a lone hole, as are a form's distances to the chosen site and to other forms. The film's change leaves out any atom that is added or taken out, with its bonds.", "film's_making": "The film is modelled by 8 cubic, periodic and stoichiometric cells of 180 atoms, with no surface and no hydrogen of their own. A learned potential cooled each from a melt, at 10 K/ps from 1,900 to 700 K, at no pressure. r²SCAN relaxed the cells to zero pressure, though a cube keeps a shear stress of about 1 GPa, and aged them: it put a vacancy (neutral, and +2) or a proton at each O, or a hydride beside each metal atom, relaxed, undid that and relaxed again, and kept any form that was over 0.04 eV lower with no O–O or metal–metal bond. A wider search can still find lower ones. A sputtered or ALD film isn't made so, and its structure may differ.", "known_errors": "At 30 sites of ten such defects in three compositions, r²SCAN's search was repeated with up to twice the starts and other random shakes. Of their 55 forms, 51 kept their energy within 0.05 eV. The other four differed by 0.3 to 0.5 eV (20 to 35% of r²SCAN's mean gap), two each way, so a search can miss a lower form. The two that fell were among the five traps beside F or Cl, so the level (+1/−1) may well be too high, there by 0.15 eV. In cells four times as large, relaxed again in r²SCAN at the lower cutoff and with no new search, 55 formation energies moved by 0.13 eV, and 39 levels by 0.12 (root mean squares; both about 9% of that gap). Those of charged added O, of two holes and of two trapped electrons moved by up to 0.5. At the same structures, 16 r²SCAN levels differed in VASP by 0.04 eV, and 47 formation energies by 0.08 (root mean squares; 3 and 6% of that gap). From each method's conduction edge, 27 two-electron levels of added O, and of N, F or Cl in an O's place, lay on average 0.60 eV higher in r²SCAN than in the RPA with G₀W₀'s edge, and 0.42 higher in HSE06 (20 and 14% of G₀W₀'s gap). DD-PBE0's and HISS's differed from the RPA's by 2 and 4% of it (root mean squares).", "lab_check": "No energy or level of this defect in an amorphous film was compared with a measurement, so those and their trends with composition are unchecked. In crystals, the enthalpies of making ZnF₂ and GaF₃ from their metals' oxides and F₂, with O₂ given off, were compared with measured ones, at 298 K and with r²SCAN's harmonic modes. HSE06's were 2.5% off (0.05 eV for each F; a root mean square), within our bar of 0.2 eV, r²SCAN's and DD-PBE0's 3%, and HISS's 6%. In crystalline In₂O₃ and ZnO, r²SCAN's search found no form that traps further electrons. That agrees with measured films of In₂O₃ and (Mg,Zn)O, in which F is a shallow donor, though most of their F gives no carrier. HSE06's gap of amorphous InGaZnO₄ is 21% under measured ones, and DD-PBE0's and HISS's are 8 to 9% over.", "cell": {"atoms": "In24 Ga48 O108", "side_Å": 13.11, "film's_density_g/cm³": 5.82}, "site": "cell 7, site 131 (InGa2), an O that was chosen at random, apart from its cell's others", "that_O_in_the_perfect_film": {"its_metals_(and_how_many_O_each_has)": "Ga at 1.81 Å (4 O), Ga at 1.86 Å (4 O), In at 2.06 Å (6 O)", "Bader_charge_e": -1.32, "electron's_potential_energy_over_the_mean_at_O_eV": -0.14, "atoms_within_3.5_Å_of_it_xyz": "O 0.00 0.00 0.00; Ga 0.97 -0.86 -1.25; Ga -1.64 -0.78 0.38; In 0.30 1.29 1.58; O -1.64 0.21 2.01; O -0.36 -1.98 -1.91; O 1.33 0.46 -2.46; O 2.10 -0.44 1.88; O -1.27 -2.55 0.66; O -1.34 1.52 -2.26; O -1.52 2.48 0.88; O -2.80 -0.60 -1.02; O 2.35 -2.01 -0.89; Ga 0.41 2.06 -2.46; In -1.71 -0.52 -2.90"}, "cell's_gap_eV": {"r²SCAN": 1.77, "HSE06": 2.87, "DD-PBE0": 3.91, "HISS": 3.87, "HSE06, relaxed": 2.91}, "calculated_static_permittivity_in_the_correction": 12.8, "charges": [{"charge": "+1", "starting_structures": "23, of which 1 went to another place or bonding", "it_is": "a fluoride ion", "its_anions": [{"atom": "F", "its_metals_(and_how_many_O_each_has)": "Ga at 1.86 Å (3 O), In at 2.15 Å (5 O)", "Bader_charge_e": -0.79}], "from_the_chosen_site_Å": 0.04, "film's_change": {"furthest_move": "Ga by 0.55 Å", "move_over_0.5_Å": "1 Ga", "bonds_made": "1 Ga–O"}, "atoms_within_3.5_Å_xyz": "F 0.00 0.00 0.00; Ga 0.96 -0.91 -1.30; In 0.28 1.32 1.66; Ga -2.16 -0.93 0.61; O -1.59 0.24 2.01; O -0.40 -1.98 -1.88; O 1.30 0.48 -2.41; O 2.02 -0.36 1.89; O -1.25 -2.48 0.68; O -1.33 1.50 -2.17; O -1.50 2.51 0.90; O -2.83 -0.58 -1.05; O 2.33 -2.00 -0.86; Ga 0.39 2.09 -2.45; In -1.72 -0.50 -2.89", "its_own_atoms'_wavenumbers_cm⁻¹": [529, 240, 186], "formation_energy_eV": {"r²SCAN": -0.43, "HSE06": -0.18, "DD-PBE0": 0.25, "HISS": 0.25, "HSE06, relaxed": -0.14}, "of_which_the_images'_correction_in_r²SCAN_eV": 0.11, "to_add_for_a_free_energy_eV": {"against": "1 bar of F₂ and 0.2 bar of O₂", "100 °C": -0.07, "250 °C": -0.1, "400 °C": -0.13}}, {"charge": "−1", "starting_structures": "43, of which 25 shared their charge with a band, or had no bond to hold it", "it_is": "a fluoride ion, with two electrons trapped near it", "its_anions": [{"atom": "F", "its_metals_(and_how_many_O_each_has)": "Ga at 1.95 Å (4 O), In at 2.17 Å (5 O), In at 2.28 Å (5 O)", "Bader_charge_e": -0.8}], "trapped_electrons": {"of_the_highest_filled_level": "Ga with 3 O has 21% (and gains 0.63 e), In with 5 O has 19% (and gains 0.57 e)", "closest_of_those_metals": "Ga–In at 2.70 Å, against 3.62 in the perfect film"}, "from_the_chosen_site_Å": 3.21, "film's_change": {"furthest_move": "Ga by 0.78 Å", "move_over_0.5_Å": "1 Ga, 1 O and 1 In", "bonds_made": "1 Ga–O"}, "atoms_within_3.5_Å_xyz": "F 0.00 0.00 0.00; Ga -0.80 0.05 1.78; In -1.79 -0.60 -1.07; In 2.23 -0.21 0.45; O 0.99 -0.43 2.15; O -2.30 0.51 0.71; O -0.87 1.35 -2.01; O 1.95 1.33 -1.06; O 1.62 -1.89 -0.80; Ga 0.43 2.47 -1.20; O -1.68 -2.52 -0.11; O -0.94 -1.56 -2.69; O -1.69 -1.45 2.44; Ga 0.88 -2.15 -2.50", "its_own_atoms'_wavenumbers_cm⁻¹": [448, 408, 187], "trapped_electrons'_Kohn–Sham_level_from_the_conduction_edge_eV": {"r²SCAN": -0.98, "HSE06": -1.65, "DD-PBE0": -2.59, "HISS": -2.28, "HSE06, relaxed": -1.71}, "formation_energy_eV": {"r²SCAN": 0.64, "HSE06": 0.54, "DD-PBE0": 0.13, "HISS": 0.35, "HSE06, relaxed": 0.5}, "of_which_the_images'_correction_in_r²SCAN_eV": 0.11, "to_add_for_a_free_energy_eV": {"against": "1 bar of F₂ and 0.2 bar of O₂", "100 °C": -0.06}}], "between_the_charges'_forms_in_r²SCAN_Å": {"+1 and −1": 3.2}, "levels_from_the_conduction_edge_eV": {"(+1/−1)": {"r²SCAN": 0.54, "HSE06": 0.36, "DD-PBE0": -0.06, "HISS": 0.05, "HSE06, relaxed": 0.32}}, "stablest_of_these_charges_at_the_conduction_edge,_before_any_hop": {"r²SCAN": "+1", "HSE06": "+1", "DD-PBE0": "−1", "HISS": "+1", "HSE06, relaxed": "+1"}, "those_methods_agree_on_it": false, "formation_energy_of_this_site's_bare_vacancy,_before_any_settling_elsewhere,_by_charge_eV": {"+2": {"r²SCAN": 4.28, "HSE06": 4.54, "DD-PBE0": 5.5, "HISS": 5.8, "HSE06, relaxed": 4.6}, "0": {"r²SCAN": 3.69, "HSE06": 3.5, "DD-PBE0": 3.57, "HISS": 3.92, "HSE06, relaxed": 3.49}}, "energy_of_filling_it_from_½F₂,_with_electrons_at_the_conduction_edge_eV": {"from charge 0 to +1": {"r²SCAN": -4.13, "HSE06": -3.68, "DD-PBE0": -3.31, "HISS": -3.67, "HSE06, relaxed": -3.63}, "from charge +2 to +1": {"r²SCAN": -4.71, "HSE06": -4.72, "DD-PBE0": -5.25, "HISS": -5.55, "HSE06, relaxed": -4.74}}, "if_it_parts_into_that_vacancy_and_a_distant_ion": {"added_ions_compared_in_this_cell": 2, "formation_energy_of_the_lowest_at_−1_eV": {"r²SCAN": -3.11, "HSE06": -3.01, "DD-PBE0": -3.49, "HISS": -3.59, "HSE06, relaxed": -3.04}, "its_sum_with_the_neutral_vacancy's_eV": {"r²SCAN": 0.58, "HSE06": 0.49, "DD-PBE0": 0.08, "HISS": 0.34, "HSE06, relaxed": 0.45}, "that_sum_over_the_searched_form_at_−1_eV": {"r²SCAN": -0.06, "HSE06": -0.05, "DD-PBE0": -0.05, "HISS": -0.01, "HSE06, relaxed": -0.06}, "level_(+1/−1)_with_that_sum,_from_the_conduction_edge_eV": {"r²SCAN": 0.51, "HSE06": 0.34, "DD-PBE0": -0.09, "HISS": 0.04, "HSE06, relaxed": 0.29}}, "notes": ["At charge −1 the ion lies 3.2 Å from its site, so that form may be better seen as an added ion near a neutral vacancy.", "In r²SCAN, HSE06, HISS and relaxed HSE06 it's a shallow donor here, unless the ion can leave its site behind, and this form at −1 is at most metastable."], "note_on_the_runs": "A run of rough relaxations has up to four, with the time of all and the steps of the longest.", "run_times": ["rough r²SCAN relaxations of a search, in our DFT code, 28 runs (180 atoms): 130 to 1,318 s each on 4 vCPUs (AMD EPYC, Intel Xeon).", "relaxations with a learned potential, and not DFT (180 atoms): 7 s on one shared H100.", "r²SCAN relaxation and single point, in our DFT code, 2 runs (180 atoms): 212 to 586 s each on 8 vCPUs (AMD EPYC, Intel Xeon).", "single points in HSE06, DD-PBE0, HISS, with the search for lower states, in our DFT code, 2 runs (180 atoms): 43 to 49 s each on one H100.", "HSE06 relaxation and single point, in our DFT code, 2 runs (180 atoms): 22 to 25 s each on one H100.", "r²SCAN force constants by finite differences, in our DFT code, 3 runs (180 atoms): 248 to 471 s each on 8 vCPUs (AMD EPYC, Intel Xeon).", "the molecule F₂ in each method, with its modes, in our DFT code (2 atoms): 392 s on 8 vCPUs (Intel Xeon).", "the molecule O₂ in each method, in our DFT code (2 atoms): 44 s on one H200.", "rough r²SCAN relaxations of a search, in our DFT code (180 atoms): 8 s on one H200.", "r²SCAN relaxation and single point, in our DFT code (180 atoms): 14 s on one H200.", "single points in HSE06, DD-PBE0, HISS, with the search for lower states, in our DFT code (180 atoms): 48 s on one H200.", "HSE06 relaxation and single point, in our DFT code (180 atoms): 20 s on one H200.", "single points in r²SCAN, HSE06, DD-PBE0, HISS, with the search for lower states, in our DFT code (180 atoms): 136 s on one H200.", "single points in HSE06, with the search for lower states, in our DFT code (180 atoms): 41 s on one H200."]}